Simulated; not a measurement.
{"formula": "CaGa2", "space_group": "P6/mmm", "property": "Bader charges", "method": {"name": "r²SCAN, with Bader's analysis of the density", "program": "our DFT code", "known_error": "In our tests on over 100 crystals, our DFT code's and VASP's mean charges of an element differed by 0.01 e in the median, and by about 0.3 e at most, in perchlorates, where our DFT code's match a calculation with all the electrons."}, "notes": ["A Bader charge is not an oxidation state: in a salt it's usually smaller, and in an alloy it also counts how the atoms share the space.", "Our own script averages the atoms' charges, and gives any maximum of the density on a bond between two like atoms of a non-metal or metalloid to those atoms.", "Electrons between the atoms, as in an electride, count as an atom's unless the density has a maximum there.", "The remaining notes are on the crystal's structure and ground state.", "A real form can lie above another if it is made at high pressure or temperature. DFT can also misrank two forms, as r²SCAN puts rutile above anatase, and hcp Co above bcc."], "caution": "The crystal's structure or ground state is in some doubt; see the notes after the results.", "structure": {"cell": {"a": 4.243, "c": 4.391}, "sites": [["Ca", "1a", 0, 0, 0], ["Ga", "2d", "1/3", "2/3", 0.5]], "relaxed_in": "r²SCAN", "starting_structure": "a calculated one from the Materials Project"}, "values": {"mean_charges_e": {"Ca": 1.41, "Ga": -0.7}, "mean_basin_volumes_Å3": {"Ca": 15.1, "Ga": 26.7}}, "ground_state": {"method": "r²SCAN", "program": "our DFT code", "energy_above_hull_meV_per_atom": 20, "magnetic_order": "none"}, "notes_on_the_results": {"notes": ["The remaining notes are on the crystal's structure and ground state.", "The crystal lies 20 meV per atom above another structure of this formula, one from the Materials Project in space group P6_3/mmc."]}, "run_times": {"this_property": ["Our DFT code, r²SCAN single point with Bader charges (3 atoms, 3,840 k-points): 9 s on 4 vCPUs (AMD EPYC)."]}}